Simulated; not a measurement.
{"formula": "Li2B6O9F2", "space_group": "Cc", "property": "point defect", "of": {"defect": "F vacancy", "site": ["F", "4a", 0.2654, 0.3597, 0.1516]}, "method": {"name": "HSE06 supercell at one k-point, with the atoms held where r²SCAN left them after a search in PBEsol, and corrected for its size", "program": "VASP 6.6.1, with our DFT code for the band gap and the permittivities, and pydefect 0.10.1 for the correction", "known_error": "Seven anion vacancies' levels were 0.5 eV from measured ones on average."}, "notes": ["Only the nearest neighbours are listed, so longer bonds may be left out.", "The remaining notes are on the crystal's structure and ground state.", "The gap in r²SCAN is typically 20 to 30% too narrow, by our tests."], "caution": "Some of these results are doubtful; see the notes after them.", "structure": {"cell": {"a": 4.817, "b": 16.19, "c": 10.027, "beta": 91.91}, "sites": [["Li", "4a", 0, 0.036, 0], ["Li", "4a", 0.0807, 0.2545, 0.17], ["B", "4a", -0.007, 0.0951, 0.707], ["B", "4a", 0.039, 0.3683, 0.6027], ["B", "4a", 0.2295, 0.2573, 0.4608], ["B", "4a", 0.245, 0.4663, 0.765], ["B", "4a", 0.3429, 0.1634, 0.8754], ["B", "4a", 0.4835, 0.148, 0.3419], ["O", "4a", 0.0235, 0.269, 0.3651], ["O", "4a", 0.1549, 0.4178, 0.868], ["O", "4a", 0.1813, 0.153, 0.7664], ["O", "4a", 0.192, 0.4442, 0.6355], ["O", "4a", 0.2514, 0.3057, 0.5701], ["O", "4a", 0.342, 0.1174, 0.9892], ["O", "4a", 0.3822, 0.1636, 0.2157], ["O", "4a", 0.3951, 0.4656, 0.3027], ["O", "4a", 0.4248, 0.1974, 0.4483], ["F", "4a", 0.1241, 0.054, 0.6004], ["F", "4a", 0.2654, 0.3597, 0.1516]], "relaxed_in": "r²SCAN", "starting_structure": "a calculated one from the Materials Project"}, "values": {"host_band_gap_eV": 8.12, "stable_charges": [1, 0, -1], "further_charges_may_be_stable": true, "transition_levels": [{"charges": "+1/0", "above_valence_band_eV": 6.05, "below_conduction_band_eV": 2.07}, {"charges": "0/-1", "above_valence_band_eV": 7.18, "below_conduction_band_eV": 0.94}]}, "ground_state": {"method": "r²SCAN", "program": "our DFT code", "energy_above_hull_meV_per_atom": 0, "magnetic_order": "none"}, "notes_on_the_results": {"notes": ["Charges from +1 to −1 were calculated, in a supercell of 114 atoms whose images lie 10.9 Å apart. There, at one mean-value k-point, away from Γ, VASP relaxed six defect structures with PBEsol, and then, with r²SCAN, the best at each charge that the defect held. A relaxation stops, often at its first step in the second functional, once it is predicted to gain under 4 meV more in the first or 8 meV in the second, and that gain is counted. One that runs out of steps may have up to 50 meV left. The size correction (after Kumagai and Oba) uses a static permittivity of 4.5 to 4.9 by axis. Of two sites it is on the one that is lowest at a charge of +1, by 0.16 eV in PBEsol. Its other charges were started only there, and on another site its levels may differ.", "VASP then ran HSE06 on three of the defect's structures and on the perfect cell, with the atoms held. Those are the states that were stable in r²SCAN or might become so, and the hybrid hasn't tested any other charge. The valence-band top is the perfect cell's highest level, moved by r²SCAN's step from its k-point to the true top, and the gap of 8.1 eV is HSE06's by our DFT code.", "As the Fermi level rises through the gap, the defect's charge goes from +1 to 0, then −1. (+1/0) lies 6.05 eV above the valence-band top and 2.07 eV below the conduction-band bottom. (0/−1) lies 7.18 eV above the valence-band top and 0.94 eV below the conduction-band bottom.", "Counting from the valence-band top, the study from r²SCAN's energies, in the same gap, has (+1/0) at 5.89 eV; (0/−1) at 7.14 eV.", "At a charge of +1, its nearest B (at first 1.42 Å away) moves about 0.5 Å outwards. At a charge of 0, with one unpaired electron and 59% of the atoms' spin on two B, one B atom nearby moves 1.2 Å away from the site, and then has 1 F at 1.40 Å and 2 O at 1.41 to 1.44 Å, while one other B atom moves 0.7 Å towards the site. At a charge of −1, its nearest B (at first 1.42 Å away) moves about 0.25 Å inwards.", "The study in r²SCAN has these doubts, which the hybrid hasn't tested. With the Fermi level at the conduction-band bottom, O on F's site and a distant vacancy of O together cost 4.2 eV less, so there this vacancy may turn into such a pair.", "In the study in r²SCAN, the last electron at a charge of −1 is bound hardly more deeply, if at all, than one that traps itself in the perfect crystal, which gains perhaps 1.62 eV with its self-interaction avoided. So it may belong or pass to the host, and that charge may not be stable. HSE06 often makes so wide a gap too narrow, by a few tenths of an eV or, in the widest, by over 2 eV, so levels may lie further from one edge or both than is given, and one just inside the true gap may be missed."]}, "run_times": {"this_property": ["Our DFT code, r²SCAN single point (38 atoms, 30 k-points): 26 s on 4 vCPUs (Intel Xeon).", "Our DFT code, HSE06 single point with band energies (38 atoms, 20 k-points, bands at 1 k-point): 94 s on 16 vCPUs (AMD EPYC).", "Our DFT code, r²SCAN single point with band energies (38 atoms, 48 k-points, bands at 4 k-points): 9 s on 16 vCPUs (AMD EPYC).", "Our DFT code, r²SCAN DFPT Γ-point phonons, permittivity and Born charges with their ground state (38 atoms, 30 k-points, further k-points of its own for the field's response): 99 s on 16 vCPUs (AMD EPYC).", "pydefect, finite-size charge corrections, 7 runs: 2 to 3 s each on 4 vCPUs (AMD EPYC), summing to 15 s.", "Its runs, timed or not, include those on the perfect crystal, and the semilocal search for the defect's structures."]}}